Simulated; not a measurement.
{"formula": "La5Rh2In", "space_group": "I4/mcm", "property": "magnetic ground state among collinear orders", "method": {"name": "r²SCAN", "program": "dft", "known_error": "On metals with no moment on V to Ni or in an f shell in our tests, it told rightly whether a magnet has a net moment or is an antiferromagnet in 4 of 7, gave moments to 7 of 18 that have no magnetic order, and made weak magnets' moments several times too large. Its competing phases and elements may have used any of our builds. Put on one zero, their energies agreed within 0.13 meV per atom in nine of ten, but about one magnetic run in fifty ended in another state."}, "notes": ["The moments are spins alone, and a site's is that within a sphere whose radius is about 0.4 of its atom's shortest bond.", "A label such as La2 counts that element's sites, in the structure's order."], "caution": "Some of these results are doubtful; see the notes after them.", "structure": {"cell": {"a": 8.118, "c": 14.273}, "sites": [["La", "4c", 0, 0, 0], ["La", "16l", 0.1613, 0.6613, 0.1328], ["Rh", "8h", 0.3602, 0.8602, 0], ["In", "4a", 0, 0, 0.25]], "relaxed_in": "r²SCAN", "starting_structure": "a calculated one from the Alexandria database"}, "values": {"magnetic_order": "ferromagnetic", "kind_of_order_is_decided_in_this_method": true, "net_moment_μB_per_formula_unit": 1.3, "magnetisation_T": 0.064, "site_moments_μB": {"La2": 0.09}, "spin_polarisation_at_fermi_level_percent": -8, "list_of_orders": [{"order": "parallel spins", "energy_meV_per_magnetic_atom": 0}, {"order": "no moments", "energy_meV_per_magnetic_atom": 9.8}]}, "ground_state": {"method": "r²SCAN", "program": "dft", "energy_above_hull_meV_per_atom": 14}, "notes_on_the_results": {"notes": ["By their coarse meshes of k-points, the list's energies can be several meV off.", "The polarisation is averaged over about 0.1 eV, and is negative since it favours the minority spin.", "DFT often gives a metal weak moments that the real one lacks, so this one's may not be real.", "This is the lowest state found from eight collinear starts. The list's distances and energies, per magnetic atom, are from rougher runs with fewer k-points, on the structure relaxed from parallel spins. With the full k-points, and relaxed only where that promised a gain, the best other state lies 11.2 meV per magnetic atom higher. Most of the moment lies outside the spheres of the atoms that count as magnetic, so these energies aren't couplings between those atoms' spins. The atoms that count as magnetic here are 4/5 of the La."]}}